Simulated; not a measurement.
{"formula": "CrMnCoGe", "space_group": "F-43m", "property": "magnetic ground state among collinear orders", "method": {"name": "r²SCAN", "program": "dft", "known_error": "On metals of V to Ni other than oxides and halides in our tests, it told rightly whether a magnet has a net moment or is an antiferromagnet in 82 of 96, made strong magnets' net moments 14% too large on average, and gave moments to 13 of 22 that have no magnetic order. Its competing phases and elements may have used any of our builds. Put on one zero, their energies agreed within 0.13 meV per atom in nine of ten, but about one magnetic run in fifty ended in another state."}, "notes": ["The moments are spins alone, and a site's is that within a sphere whose radius is about 0.4 of its atom's shortest bond.", "The polarisation is averaged over about 0.1 eV.", "Moments that are too large can reverse the polarisation's sign, as they do in iron.", "r²SCAN puts the magnetic metals Cr, Fe and Co too low in energy beside many of their compounds, so one that has been made can seem unstable, most of all where that element is among its competing phases.", "In our tests r²SCAN made most magnetic metals' net moments too large, a few by over half. A weak moment can be several times too large, and even a large one may not be real."], "caution": "Some of these results are doubtful; see the notes after them.", "structure": {"cell": {"a": 5.807}, "sites": [["Cr", "4a", 0, 0, 0], ["Mn", "4c", 0.25, 0.25, 0.25], ["Co", "4d", 0.75, 0.75, 0.75], ["Ge", "4b", 0.5, 0.5, 0.5]], "relaxed_in": "r²SCAN", "starting_structure": "a calculated one from the Open Quantum Materials Database"}, "values": {"magnetic_order": "ferrimagnetic", "kind_of_order_is_decided_in_this_method": true, "net_moment_μB_per_formula_unit": 2.0, "magnetisation_T": 0.48, "site_moments_μB": {"Cr": 2.71, "Mn": -2.3, "Co": 1.48}, "spin_polarisation_at_fermi_level_percent": 98, "list_of_orders": [{"order": "the ground state's order (spins opposed in all of the Cr–Mn pairs at 2.51 Å, none of the Co–Cr pairs at 2.51 Å and all of the Co–Mn pairs at 2.90 Å)", "energy_meV_per_magnetic_atom": 0}, {"order": "spins opposed in 3/4 of the Cr–Mn pairs at 2.51 Å, 1/4 of the Co–Cr pairs at 2.51 Å and half of the Co–Mn pairs at 2.90 Å (2.8 μB on Mn)", "energy_meV_per_magnetic_atom": 100}, {"order": "Cr opposed to Mn (spins opposed in all of the Cr–Mn pairs at 2.51 Å, all of the Co–Cr pairs at 2.51 Å and none of the Co–Mn pairs at 2.90 Å) (3.0 μB on Mn and 0.9 μB on Co)", "energy_meV_per_magnetic_atom": 147}]}, "ground_state": {"method": "r²SCAN", "program": "dft", "energy_above_hull_meV_per_atom": 146}, "notes_on_the_results": {"notes": ["By their coarse meshes of k-points, the list's energies can be several meV off.", "Spins are opposed in all of the Cr–Mn pairs at 2.51 Å and in all of the Co–Mn pairs at 2.90 Å.", "This is the lowest state found from 16 collinear starts. The list's distances and energies, per Cr or Mn or Co atom, are from rougher runs with fewer k-points, on the structure relaxed from parallel spins. Some spins of a parallel start turned over by themselves, so there is no relaxed parallel state to compare with. One of the rougher runs did end with its spins parallel (0.5 μB on Cr), at +286 on the list's scale. The list leaves out further states, from +169 up.", "The minority spin has a gap of 0.29 eV, with the Fermi level within 0.05 eV of its lower edge."]}}